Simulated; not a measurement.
{"formula": "Na3SbO3", "space_group": "I-43m", "property": "point defect", "of": {"defect": "Mg on Na's site"}, "method": {"name": "HSE06 supercell at one k-point, with the atoms held where r²SCAN left them after a search in PBEsol, and corrected for its size", "program": "VASP 6.6.1, with our DFT code for the band gap and the permittivities, and pydefect 0.10.1 for the correction"}, "notes": ["Charges from +1 to −1 were calculated, in a supercell of 56 atoms whose images lie 9.5 Å apart. There, at one mean-value k-point, away from Γ, VASP relaxed eleven defect structures with PBEsol, and then, with r²SCAN, the best at each charge that the defect held. A relaxation stops, often at its first step in the second functional, once it is predicted to gain under 4 meV more in the first or 8 meV in the second, and that gain is counted. One that runs out of steps may have up to 50 meV left. The size correction (after Kumagai and Oba) uses a static permittivity of 6.5.", "Only the nearest neighbours are listed, so longer bonds may be left out.", "The remaining notes are on the crystal's structure and ground state.", "The gap in r²SCAN is typically 20 to 30% too narrow, by our tests."], "caution": "Some of these results are doubtful; see the notes after them.", "structure": {"cell": {"a": 9.465}, "sites": [["Na", "24g", 0.1216, 0.1216, 0.3972], ["Sb", "8c", 0.3547, 0.3547, 0.3547], ["O", "24g", 0.1304, 0.1304, 0.6486]], "relaxed_in": "r²SCAN", "starting_structure": "a calculated one from the Materials Project"}, "values": {"host_band_gap_eV": 4.08, "stable_charges": [1, 0], "further_charges_may_be_stable": true, "transition_levels": [{"charges": "+1/0", "above_valence_band_eV": 3.34, "below_conduction_band_eV": 0.75}]}, "ground_state": {"method": "r²SCAN", "program": "our DFT code", "energy_above_hull_meV_per_atom": 0, "magnetic_order": "none"}, "notes_on_the_results": {"notes": ["VASP then ran HSE06 on three of the defect's structures and on the perfect cell, with the atoms held. Those are the states that were stable in r²SCAN or might become so, and the hybrid hasn't tested any other charge. The valence-band top is the perfect cell's highest level, moved by r²SCAN's step from its k-point to the true top, and the gap of 4.1 eV is HSE06's by our DFT code. These values leave out spin–orbit coupling, which narrows the ground state's gap by 0.05 eV.", "As the Fermi level rises through the gap, the defect's charge goes from +1 to 0. (+1/0) lies 3.34 eV above the valence-band top and 0.75 eV below the conduction-band bottom. No negative state was found to be stable in the gap (but no starting structure put a second electron into the first one's distortion).", "Counting from the valence-band top, the study from r²SCAN's energies, in the same gap, has (+1/0) at 2.79 eV. That study's energy at a charge of 0 isn't plain r²SCAN's, whose self-interaction tends to spread a carrier. The trapped electron's energy is taken from its orbital, as calculated in the same structure without that carrier. Not all of that study's levels are settled.", "At a charge of +1, it has 5 O at 2.09 to 2.16 Å, where Na had 5 O at 2.38 to 2.43 Å. At a charge of 0, with one unpaired electron, it has 5 O at 2.10 to 2.16 Å, where Na had 5 O at 2.38 to 2.43 Å.", "With self-interaction taken out, the study in r²SCAN traps an electron 1.30 eV from the conduction-band bottom, at a charge of 0. Methods can differ by half an eV or more on such a carrier, even on one structure.", "At a charge of −1 the extra electrons spread widely from each of the search's usual starting structures that settled in PBEsol, whose conduction band lies too low. So four distorted starting structures were relaxed again at a k-point where that band lies 0.09 eV higher. The lowest structure that kept those electrons localised gave no such state back at the usual k-point, with its atoms held. A DX centre isn't ruled out.", "HSE06 often makes so wide a gap too narrow, by a few tenths of an eV or, in the widest, by over 2 eV, so levels may lie further from one edge or both than is given, and one just inside the true gap may be missed."], "on_the_method": {"known_error": "Twenty donors' levels were 0.13 eV from measured ones on average, but the eight deeper than 0.1 eV were 0.3 off and the worst 1.2."}}, "run_times": {"this_property": ["Our DFT code, HSE06 single point with band energies (28 atoms, 3×3×3 k-mesh, bands at 2 k-points): 69 s on 16 vCPUs (AMD EPYC).", "Our DFT code, r²SCAN single point with band energies (28 atoms, 4×4×4 k-mesh, bands at 4 k-points): 17 s on 4 vCPUs (AMD EPYC).", "Our DFT code, r²SCAN DFPT Γ-point phonons, permittivity and Born charges with their ground state (28 atoms, 3×3×3 k-mesh, further k-points of its own for the field's response): 50 s on 16 vCPUs (AMD EPYC).", "pydefect, finite-size charge corrections, 19 runs: 2 to 4 s each on 4 vCPUs (AMD EPYC), summing to 51 s.", "Its runs, timed or not, include those on the perfect crystal, and the semilocal search for the defect's structures."]}}